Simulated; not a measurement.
{"property": "binding energies and charge levels of a defect pair", "host": "crystalline InGaZnO₄, with Ga and Zn ordered in rows", "formula": "InGaZnO4", "space_group": "P2/m", "defect": "Mg on a site of Zn next to a vacancy of Zn", "symbol": "Mg_Zn–v_Zn", "method": "The defects' values and the gaps are calculated by DFT, and not measured. The main ones are the hybrid HSE06's, with PBE0's and r²SCAN's beside them where those were obtained. The program is the DFT code, a plane-wave PAW code, at 420 eV, with one mean-value k-point in each supercell. In every functional the cell is held at r²SCAN's lattice, and the host's sites and the distances between them are r²SCAN's. At each charge r²SCAN relaxed many starts in the small cell (sites, bonds made or broken, spins and random moves), and the best of those in the main cell. HSE06 then relaxed the best few at the charges that might be stable, with further starts where a carrier might settle on one atom. PBE0, whose gap is wider, relaxed HSE06's lowest states again. Charged cells have Kumagai and Oba's correction (Phys. Rev. B 89, 195205), by our own code, with the static permittivity. Band edges are the perfect crystal's in the same functional, a hybrid's from a coarse mesh plus r²SCAN's change to a fine one, and they aren't shifted to the measured gap. As a check of the size, r²SCAN's lowest structures were relaxed again in the large cell. There is no spin–orbit coupling, dispersion term or vibrational energy. Each run's spin is collinear and fixed. Open shells with no net spin were tried only on dangling bonds in a covalent crystal, or where some moments had turned over by themselves. Holes on separate anions were mostly tried only with parallel spins, so their net spin is undecided.", "known_error": "Against 60 measured levels of pairs, most of them in Si and none a deep one in an oxide, this method's HSE06 missed by 0.09 eV on average and by at most 0.42, so close levels or spins may be in the wrong order, and 14 of the 60 came out metastable or at or beyond a band's edge. Against 18 measured binding energies HSE06 missed by 0.21 eV on average and by at most 0.74, nearly always binding too strongly. Other functionals' values weren't checked against measurements. Levels in wide-gap oxides and nitrides are probably less sure, since they move with the share of exact exchange. The large cell moved about 95% of r²SCAN's levels and bindings by 0.09 eV or less, though it tends to move a layered host's further. Searching 61 defects again, with three times the random moves, found a lower state in HSE06 for 5 of them, by 0.2 to 0.5 eV, and at 7 of 183 stable charges.", "definitions": "The two parts are nearest neighbours of their kinds of site, and an interstitial lies beside its partner or on an atom beside it. A binding energy is the separate parts' energy less the pair's, so it's positive where they attract. At a fixed charge the parts share it in the cheapest way that their counted states allow, which may leave a hole (h⁺) or an electron (e⁻) to the crystal. At a given Fermi level each has its own stable charge, and electrons come and go at that level. A neutral defect is the lowest of its neutral state and its charged ones with their carriers given to the crystal, at the band's edge or self-trapped. Each charge has the lowest sites, shape and spin that were found for it, so a level may join states on unlike sites. Levels are thermodynamic. Stable charges, structures and unlabelled values are HSE06's. A level at or just beyond an edge is of a localised state, and may lie inside the real gap, above all where HSE06's is too narrow. Another functional's values are for the same charges, from its own valence band, and may lie outside its own gap. They're left out where no such state was obtained in it, or its lowest isn't counted. A state isn't counted if a carrier has over 30% of its weight spread on the far half of the atoms, so shallow, hydrogen-like levels are missing, and such a donor or acceptor shows as charged across the gap. Nor is one in which the host breaks down at an extreme charge, by joining its anions with more holes than the parts bring or by further atoms leaving their sites, though most that have a milder charge's shape do count, as do most pairs with v_O at +2. Such states weren't searched in full. A state's energy is its cell's less the perfect cell's, with its electrons exchanged at the valence band's top and no reservoir for its atoms. Its nearest atoms are in Å from its middle. An atom's moment is the spin in its share of the cell, which can be a neighbour's dangling bond's. A small v is a vacancy.", "notes_with_values_in_HSE06_unless_they_name_another_method": ["Some of these results are doubtful; see the notes after them."], "band_gap_eV": {"HSE06": 2.98, "PBE0": 3.68, "r2SCAN": 1.78}, "binding_energies": {"at_fixed_charge": [{"reaction": "Mg_Zn(0) + v_Zn(+1) → Mg_Zn–v_Zn(+1)", "binding_eV": {"HSE06": 0.06, "r2SCAN": 0.06}}, {"reaction": "Mg_Zn(0) + v_Zn(-2) → Mg_Zn–v_Zn(-2)", "binding_eV": {"HSE06": 0.05, "PBE0": 0.05, "r2SCAN": 0.05, "r2SCAN_in_the_large_cell": 0.06}}], "by_fermi_level_in_HSE06": [{"fermi_level": "the valence band's top", "reaction": "Mg_Zn(0) + v_Zn(+1) → Mg_Zn–v_Zn(+1)", "binding_eV": {"HSE06": 0.06}}, {"fermi_level": "mid-gap", "reaction": "Mg_Zn(0) + v_Zn(-2) → Mg_Zn–v_Zn(-2)", "binding_eV": {"HSE06": 0.05}}, {"fermi_level": "the conduction band's bottom", "reaction": "Mg_Zn(0) + v_Zn(-2) → Mg_Zn–v_Zn(-2)", "binding_eV": {"HSE06": 0.05}}], "between_neutral_defects_in_HSE06": {"binding_eV": {"HSE06": 0.06}, "with_their_carriers_in_the_crystal": []}, "further_apart_in_r2SCAN": {"charge": -2, "about": "Some pairings beyond nearest neighbours, on the nearest pair's kinds of site, each relaxed once at its spin, with no search. A negative energy means that it's bound more strongly.", "pairings": [{"sites_apart_Å": 4.61, "energy_above_the_nearest_pair_eV": {"r2SCAN": 0.04}}, {"sites_apart_Å": 4.68, "energy_above_the_nearest_pair_eV": {"r2SCAN": 0.06}}]}}, "stable_charges_in_HSE06": [1, -2], "charge_transition_levels": [{"transition": "(+1/-2)", "above_valence_band_eV": {"HSE06": 1.2, "r2SCAN": 0.22}, "below_conduction_band_in_HSE06_eV": 1.78}], "levels_of_metastable_charges_between": [{"transition": "(+1/0)", "above_valence_band_eV": {"HSE06": 1.27, "r2SCAN": 0.13}, "below_conduction_band_in_HSE06_eV": 1.72}, {"transition": "(0/-1)", "above_valence_band_eV": {"HSE06": 1.23, "r2SCAN": 0.07}, "below_conduction_band_in_HSE06_eV": 1.75}, {"transition": "(-1/-2)", "above_valence_band_eV": {"HSE06": 1.11, "r2SCAN": 0.45}, "below_conduction_band_in_HSE06_eV": 1.87}], "parts_alone": {"Mg_Zn": {"stable_charges_in_HSE06": [0], "charge_transition_levels": []}, "v_Zn": {"stable_charges_in_HSE06": [1, -2], "charge_transition_levels": [{"transition": "(+1/-2)", "above_valence_band_eV": {"HSE06": 1.2, "r2SCAN": 0.21}, "below_conduction_band_in_HSE06_eV": 1.78}], "levels_of_metastable_charges_between": [{"transition": "(+1/0)", "above_valence_band_eV": {"HSE06": 1.27}, "below_conduction_band_in_HSE06_eV": 1.72}, {"transition": "(0/-1)", "above_valence_band_eV": {"HSE06": 1.22, "PBE0": 1.6}, "below_conduction_band_in_HSE06_eV": 1.76}, {"transition": "(-1/-2)", "above_valence_band_eV": {"HSE06": 1.11, "PBE0": 1.49, "r2SCAN": 0.51, "r2SCAN_in_the_large_cell": 0.51}, "below_conduction_band_in_HSE06_eV": 1.88}]}}, "states": [{"method": "HSE06", "charge": 2, "stable_for_fermi_levels_eV": null, "net_spin_μB": 4, "structure": "One Mg lies on a 5-fold site of Zn, with 5 O at 1.96 to 2.19 Å. A 5-fold site of Zn is empty, 3.30 Å from the Mg. Its largest moments, in μB, are 0.89 on O, 0.87 on O, 0.87 on O and 0.84 on O.", "energy_eV": {"HSE06": 4717.583}, "of_which_Kumagai_Oba_correction_eV": 0.225}, {"method": "HSE06", "charge": 1, "stable_for_fermi_levels_eV": [0.0, 1.2], "net_spin_μB": 1, "structure": "One O lies between the sites, with 1 O at 1.30 Å and 1 In at 2.37 Å. One Mg lies on a 5-fold site of Zn, with 5 O at 1.98 to 2.10 Å. A 5-fold site of Zn is empty, 1.33 Å from the O and 3.07 Å from the Mg. A 4-fold site of O is empty, 1.32 Å from the O and 4.79 Å from the Mg. The two empty sites are 1.98 Å apart. Those two atoms are 4.20 Å apart. Its largest moments, in μB, are 0.58 on O and 0.35 on O.", "energy_eV": {"HSE06": 4716.637}, "of_which_Kumagai_Oba_correction_eV": -0.025, "nearest_atoms": ["O 0.97 -0.11 -0.86", "Mg -1.40 -0.58 2.57", "O 1.77 -0.45 0.10", "O 0.34 0.37 2.57", "O -3.15 0.34 2.40", "O -1.48 -2.56 2.41", "O 0.30 2.37 0.56", "O -1.38 -0.58 4.65", "O -1.60 -0.70 0.49", "In -1.57 -0.70 -2.95", "In 2.00 -0.67 -2.93", "In 0.23 2.42 -2.92", "O 1.80 1.27 -3.71", "O 0.21 -1.48 -3.83", "O -1.35 1.25 -3.85", "O 1.89 -2.53 -1.82", "O 3.60 0.37 -1.76", "Zn 1.84 -2.64 0.16", "Ga 3.60 0.45 0.16"], "next_state_found": {"method": "HSE06", "higher_by_eV": {"HSE06": 1.14}, "net_spin_μB": 3, "structure": "One Mg lies on a 5-fold site of Zn, with 5 O at 1.97 to 2.13 Å. A 5-fold site of Zn is empty, 3.07 Å from the Mg. Its largest moments, in μB, are 0.89 on O, 0.87 on O and 0.86 on O."}}, {"method": "HSE06", "charge": 0, "stable_for_fermi_levels_eV": null, "net_spin_μB": 0, "structure": "One O lies between the sites, with 1 O at 1.46 Å and 1 In at 2.10 Å. One Mg lies on a 5-fold site of Zn, with 5 O at 1.98 to 2.09 Å. A 5-fold site of Zn is empty, 1.50 Å from the O and 3.08 Å from the Mg. A 4-fold site of O is empty, 1.12 Å from the O and 4.79 Å from the Mg. The two empty sites are 1.98 Å apart. Those two atoms are 4.43 Å apart.", "energy_eV": {"HSE06": 4717.905}, "of_which_Kumagai_Oba_correction_eV": 0}, {"method": "HSE06", "charge": -1, "stable_for_fermi_levels_eV": null, "net_spin_μB": 1, "structure": "One Mg lies on a 5-fold site of Zn, with 5 O at 1.98 to 2.09 Å. A 5-fold site of Zn is empty, 3.08 Å from the Mg. Its largest moments, in μB, are 0.85 on O.", "energy_eV": {"HSE06": 4719.137}, "of_which_Kumagai_Oba_correction_eV": 0.285}, {"method": "HSE06", "charge": -2, "stable_for_fermi_levels_eV": [1.2, 2.98], "net_spin_μB": 0, "structure": "One Mg lies on a 5-fold site of Zn, with 5 O at 1.97 to 2.08 Å. A 5-fold site of Zn is empty, 3.07 Å from the Mg.", "energy_eV": {"HSE06": 4720.245}, "of_which_Kumagai_Oba_correction_eV": 0.843, "nearest_atoms": ["Mg 0.81 0.47 -1.22", "O -0.90 -0.52 -1.32", "O 2.57 -0.46 -1.07", "O 0.89 2.45 -1.06", "O -0.77 -0.44 3.27", "O 0.84 0.48 -3.30", "O 1.04 0.60 0.85", "O -2.63 0.50 0.75", "O -0.88 -2.53 0.74"], "next_state_found": {"method": "HSE06", "higher_by_eV": {"HSE06": 0.05}, "net_spin_μB": 0, "structure": "One Mg lies on a 5-fold site of Zn, with 5 O at 1.92 to 2.25 Å. A 5-fold site of Zn is empty, 3.26 Å from the Mg."}}], "search": {"charges_tried": [-4, -3, -2, -1, 0, 1, 2], "r2SCAN_relaxations_in_the_small_cell": 278, "r2SCAN_relaxations_in_the_main_cell": 33, "HSE06_relaxations": 40}, "host_crystal": {"lattice": "relaxed in r²SCAN", "primitive_cell_Å": ["6.6339 0.0247 0.0277", "-1.6478 2.8541 0.0000", "1.6985 0.9806 8.6079"], "atoms_Å": ["Ga 1.6543 2.8578 0.0470", "In 1.6927 2.8800 5.5759", "Ga 0.0327 1.9216 2.4968", "O 1.6350 2.8467 2.2002", "O 0.0520 1.9327 0.3436", "O 6.6606 1.9428 4.4664", "O 5.0066 0.9878 6.7130", "Zn 1.6929 0.9774 8.5639", "In 5.0097 2.8923 5.5897", "Zn 3.3403 1.9285 2.5878", "O 5.0529 2.9173 2.3209", "O 3.2680 1.8868 0.2505", "O 3.3670 1.9440 4.5695", "O 1.6662 0.9620 6.5822"], "static_permittivity_in_r2SCAN_xx_yy_zz": [9.2, 9.1, 17.2], "supercells": {"small": {"atoms": 84, "nearest_image_Å": 9.9}, "main": {"atoms": 168, "nearest_image_Å": 13.2, "matrix": [[-2, -3, 1], [0, 3, -1], [-1, -3, -1]], "k_point": [0.147, 0.187, -0.292]}, "large": {"atoms": 336, "nearest_image_Å": 17.3}}}, "notes_on_the_results": {"notes_with_values_in_HSE06_unless_they_name_another_method": ["Mg_Zn–v_Zn(+1) has more of the host's atoms off their sites than at -2, so its further carriers may be held by the rearranged host as much as by the defect.", "Mg_Zn–v_Zn(+1) wasn't searched in full, and its shape wasn't carried to further charges.", "Mg_Zn–v_Zn(0) has more of the host's atoms off their sites than at -2, so its further carriers may be held by the rearranged host as much as by the defect.", "Mg_Zn–v_Zn(+2) has a state in which atoms of the host have joined or left their sites to take the further holes, which isn't counted. It would lie under the less positive charges for a Fermi level below 0.74 eV.", "v_Zn(+1) has more of the host's atoms off their sites than at -2, so its further carriers may be held by the rearranged host as much as by the defect.", "v_Zn(+1) wasn't searched in full, and its shape wasn't carried to further charges or to pairs, so a pair's binding against it may be too weak.", "v_Zn(0) has more of the host's atoms off their sites than at -2, so its further carriers may be held by the rearranged host as much as by the defect.", "v_Zn(+2) has a state in which atoms of the host have joined or left their sites to take the further holes, which isn't counted. It would lie under the less positive charges for a Fermi level below 0.72 eV."]}, "run_times": ["search of many r²SCAN relaxations, four at a time, in the small cell, 11 runs (83 to 84 atoms): 505 to 2,416 s each on 16 vCPUs (AMD EPYC).", "r²SCAN relaxation, in the main cell, 36 runs: 61 to 598 s each on 8 vCPUs (AMD EPYC).", "HSE06 band edges, in the primitive cell (14 atoms): 20 s on 32 vCPUs (AMD EPYC).", "r²SCAN band edges, in the primitive cell, 2 runs (14 atoms): 8 to 75 s each on 32 vCPUs (AMD EPYC).", "HSE06 relaxation, in the main cell, 41 runs: 7 to 45 s each on one H100.", "r²SCAN relaxation, in the large cell: 64 s on 32 vCPUs (AMD EPYC).", "r²SCAN relaxation, in the large cell, 3 runs: 6 to 18 s each on one H100.", "PBE0 relaxation, in the main cell, 5 runs: 7 to 14 s each on one H100.", "PBE0 band edges, in the primitive cell (14 atoms): 19 s on 32 vCPUs (AMD EPYC)."]}